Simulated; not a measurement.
{"formula": "Fe2SiO4", "space_group": "Pnma", "property": "the elastic constants, and the bulk, shear and Young's moduli", "method": {"name": "small strains, starting from the crystal as relaxed in LDA", "program": "our DFT code", "run_in": "LDA", "as_run": ["Our DFT code strained the relaxed crystal, in LDA."], "by_quantity": ["bulk modulus: LDA, Hill's mean"], "in_general": "The cell is strained slightly along each independent direction, its atoms are relaxed, and the elastic constants are read from the stresses, in the ground state's own method and magnetic order. The moduli are Hill's means for a dense polycrystal at 0 K. They say how a perfect crystal gives at first, and nothing of when it yields or breaks. Our DFT code, VASP or ABINIT gives the forces and stresses, and our own scripts fit the constants to them. Outside our DFT code they also relax the atoms, and they correct VASP's stress for its cutoff.", "caveats": ["The ground state's runs didn't search the filling of the open d or f shell, so a state of lower energy, perhaps with a gap, may have been missed."]}, "notes": ["Our DFT code strained the relaxed crystal, in LDA."], "values": {"bulk_modulus_in_GPa": 156, "shear_modulus_in_GPa": 58, "Young's_modulus_in_GPa": 154}, "structure": {"cell": {"a": 9.743, "b": 5.7, "c": 4.97}, "sites": [["Fe", "4a", 0, 0, 0], ["Fe", "4c", 0.2399, 0.25, 0.492], ["Si", "4c", 0.4093, 0.25, 0.9275], ["O", "4c", 0.063, 0.25, 0.7103], ["O", "4c", 0.4106, 0.25, 0.251], ["O", "8d", 0.166, 0.5242, 0.2837]], "relaxed_in": "LDA", "starting_structure": "a measured one from the Crystallography Open Database"}, "notes_on_the_results": {"notes": ["Elastic constants in GPa (atoms relaxed under strains of about 2%, x along a and y in the plane of a and b): C₁₁ = 181, C₁₂ = 94.2, C₁₃ = 145, C₂₂ = 215, C₂₃ = 141, C₃₃ = 342, C₄₄ = 62.6, C₅₅ = 67.6, C₆₆ = 46.2.", "A polycrystal, by Hill's mean: bulk modulus 156 GPa, shear modulus 57.6 GPa, Young's modulus 154 GPa, Poisson's ratio 0.34."]}, "run_times": {"this_calculation": ["Our DFT code, LDA relaxation in a fixed cell for the elastic constants, 7 runs (28 atoms, 792 k-points, spin-polarised): from 7.4 min to 4.0 h (both of those: 6 steps) on 16 vCPUs, summing to 9.8 h."]}}